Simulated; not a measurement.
{"step": "CoH(PF3)4* → CoH(PF3)3* + PF3*", "covered_by": "N(CH3)2*, 4 in the cell, or 2.6 a nm²", "face": "CoSi(100)", "about": "Part of a network of reactions for the thermal atomic layer deposition of CoSi on itself. The slab was cut from the crystal at rev-vdW-DF2's lattice (a = 4.419 Å), and is 7.5 Å thick, with its lowest 50% of atoms held and Co and Si outermost. In rev-vdW-DF2 it had the lowest surface energy, by only 1 to 3%, of 29 endings of 6 low-index faces that aren't polar, each in its smallest cell, at chemical potentials midway between those of the film's equilibria with its two neighbouring solids. In rev-vdW-DF2's tests of this slab with Cl, CO and an adatom, a finer k-mesh than the energies' moved an energy of adsorption by up to 0.008 eV (0.5%), a wider cell (where the site was the same) by 0.005 eV (0.3%), and more held layers by 0.01 eV (0.7%), where the percentages are of those energies' mean size. The clean slab has no moment in rev-vdW-DF2, but r²SCAN+rVV10 has a magnetic state that is 20 meV an atom lower, which isn't used.", "method": "Plane-wave PAW DFT in our DFT code. rev-vdW-DF2 made the structures and vibrations, from starts that learned potentials proposed, and r²SCAN+rVV10, optB88-vdW and RPBE are single points on those structures. optB88-vdW is close kin to rev-vdW-DF2, so their agreement shows little. RPBE has no dispersion, so it binds large fragments too weakly, to the slab and to each other. A star marks what is adsorbed. Energies are electronic, with no zero-point energy unless they say so. PET-MAD ran with D3 dispersion. The slab is Co64Si64, with its lowest 64 atoms held, in a cell of 1.56 nm² by 27.5 Å, with a dipole correction. Its k-mesh is 2×2 shifted for structures and 2×2 shifted for energies, which are extrapolated from a Gaussian smearing of 0.2 eV. Each energy had a search for lower electronic states. rev-vdW-DF2's also tested for a magnet, and the other methods have spin only where it found one. In a bond or a structure the slab's atoms are marked (s) and the layer's (l), and z is from the slab's highest atom under the layer alone. Atoms count as bonded within 1.22 times the sum of their covalent radii plus 0.1 Å, and hollows of different stacking aren't told apart. Wavenumbers are with the slab held still, so by the reduced mass the stretch of a bond to one of its atoms is too low, by up to about half where that atom is much the lighter. The layer is held still too, so the stretch of a heavy atom's bond to one of its light atoms can be several times too low. The layer's copies are spectators, and whatever the equation names is added to them. Every structure has that same count, which stay whole on the slab but are arranged anew, and its energy is taken against the layer alone, as its own search arranged it, which needn't be the lowest way. What is added can squeeze the spectators into the rest of a small cell, which can cost more than on a wide face at this coverage. Only a metal atom that is added, bare or in a complex, may bond to spectators, and not if one of its ligands is their like. Any other bond to one counts as another species, and so as another step. Whether such a layer would form, or last at a process's temperature, isn't tested here. Each reactant and product is at its lowest found, in a cell of its own with the whole layer. But CoH(PF3)4* was sought by landing the free molecule, so a lower form may lie behind a barrier. A path may pass through such a form, and the values still count from the given one.", "the_layer_alone_in_rev-vdW-DF2": {"copies_by_their_bonds": {"N to 1 Co and 1 Si": 4}}, "search": "The learned potential PET-MAD began 18 scans and 40 guesses with the bonds half made, tried tops in 96 further arrangements of the spectators, and refined the lowest. DFT tried 1 of its lowest paths, and a lower one may exist. Moves between sites, of the spectators too, are taken to be faster than the step.", "known_errors": ["Against 15 barriers of small molecules on Ru, Rh, Ir and NiAl, derived from measurements (three are those of functionals that match molecular beams, one of them RPBE), the mean absolute error was 0.41 eV (46% of the mean size) in rev-vdW-DF2, 0.50 (55%) in r²SCAN+rVV10, 0.35 (39%) in optB88-vdW and 0.16 (18%) in RPBE. On average rev-vdW-DF2 put the 7 from the gas 0.56 eV (77%) too low, the 5 splittings on the surface 0.29 eV (31%) too low and the 3 recombinations 0.28 eV (22%) too high. In rev-vdW-DF2, 29 differences between them of over 0.2 eV (0.87 on average) were 58% off, and 86% had the right sign. So rev-vdW-DF2 missed our pass mark (0.2 eV and 25%, with differences under 50% off and 85% right in sign). RPBE met it. Trends between faces are barely tested. No measured case had a halogen, a precursor or a large ligand, or was on Mo or a silicide.", "In all 26 whole reactions that were checked against tabulated enthalpies (of metal halides, carbonyls and RuO₄), all four methods put the way from the gaseous precursor to the film too far uphill, by a mean 1.6 to 1.9 eV a molecule (47% to 57% of the mean size). Their spread doesn't show this error, and how it's shared among the steps is unknown.", "That check is of clean faces. Among spectators only two values were checked, water's binding among O on Ru and CO's barrier to burning among O on Rh (with 0.44 of a layer, against the measured 0.5), and the mean absolute error was 0.18 eV (20% of the mean size) in rev-vdW-DF2, 0.33 (37%) in r²SCAN+rVV10, 0.18 (21%) in optB88-vdW and 0.27 (30%) in RPBE. These are too few for a pass.", "A lower arrangement may exist. A fragment that is no step's reactant has seldom had such a start.", "Of 161 random states and tops on covered faces, a search twice as long from another seed found one lower by over 0.1 eV for 29 (18%), by 1.12 eV at most, and only a higher one for 25. It found one for 1 of the 2 that had none.", "In 14 random cases with no spin in the narrower cells, VASP's r²SCAN+rVV10 gave the saddles' heights over their two ends within 0.008 eV of this program's on average (1.0% of their mean size), and 0.04 eV at worst."], "outcome": "On the lowest proposed path DFT couldn't converge this step's saddle, so the barrier is only an estimate, which may be too high or too low. The top is no stationary point: DFT relaxed it with its reacting coordinates held where PET-MAD's path was highest, and with springs on any other bond within the adsorbate that was about to part. ", "in_rev-vdW-DF2": {"apart": {"CoH(PF3)4*": "it lies clear of the slab"}, "at_the_top": {"bonds_to_the_slab_Å": {"Co1–Co(s)": [2.77], "P3–Si(s)": [2.6], "H18–Co(s)": [1.61]}, "own_bonds_Å": {"F2–P3": 1.6, "P3–F4": 1.58, "P3–F5": 1.67, "Co1–P7": 2.07, "F6–P7": 1.6, "P7–F8": 1.59, "P7–F9": 1.59, "Co1–P11": 2.03, "F10–P11": 1.59, "P11–F12": 1.59, "P11–F13": 1.6, "Co1–P15": 2.06, "F14–P15": 1.64, "P15–F16": 1.61, "P15–F17": 1.59, "Co1–H18": 1.67}, "bader_charge_e": -1.0, "bader_charges_e": {"Co1": 0.05, "F2": -0.79, "P3": 2.17, "F4": -0.81, "F5": -0.8, "F6": -0.81, "P7": 2.29, "F8": -0.79, "F9": -0.79, "F10": -0.82, "P11": 2.22, "F12": -0.79, "F13": -0.81, "F14": -0.81, "P15": 2.15, "F16": -0.81, "F17": -0.79}, "work_function_eV": {"the_layer_alone": 3.68, "with_it": 4.76}, "moment_of_the_cell_μB": 0.31, "wavenumbers_cm-1": "10 34 40 47 53 61 65 67 72 83 92 101 105 118 125 144 158 164 182 191 199 209 224 236 293 320 323 328 333 338 341 353 368 373 390 445 481 488 494 503 591 642 715 738 745 758 770 775 783 794 825 835 1178 1445", "to_the_nearest_spectators_Å": ["F13–H(l) 2.19", "F4–H(l) 2.26", "F6–H(l) 2.38"]}}, "notes": ["The clean face's top is no saddle.", "In RPBE the reactant lies above the free molecule at this structure, so barriers and rates from that state mean little there."], "doubts": ["Some of these results are doubtful; see the notes after them."], "notes_on_the_results": {"doubts": ["On PET-MAD 15 of 56 starts of CoH(PF3)4* broke up, so it may split where it reaches the slab, as most of those starts put it in a ready hole in the layer. Its state is only the lowest that stayed whole.", "The top has a moment, but r²SCAN+rVV10 would make the whole slab a magnet. So that method ran without spin, and its energy includes rev-vdW-DF2's change with spin, of -0.00 eV."]}, "run_times": ["a search for a fragment's layers with the learned potential PET-MAD (218 atoms): 4,322 s on 16 vCPUs (AMD EPYC).", "anneals by molecular dynamics, and relaxations with a learned potential, and not DFT (164 atoms): 59 s on one shared H100.", "relaxations with a learned potential, and not DFT (164 atoms): 1 s on one shared H100.", "rev-vdW-DF2 relaxation of a slab in our DFT code, 4 runs (164 atoms): 173 to 251 s each on 16 vCPUs (Intel Xeon).", "rev-vdW-DF2 single point on a slab in our DFT code, with a search for lower electronic states, 5 runs (164 to 182 atoms): 64 to 1,547 s each on 16 vCPUs (AMD EPYC, Intel Xeon).", "a search for a fragment's poses with the learned potential PET-MAD (146 atoms): 1,573 s on 16 vCPUs (AMD EPYC).", "a search for a step's saddles with the learned potential PET-MAD, 2 runs (146 to 182 atoms): 3,030 to 5,175 s each on 16 vCPUs (AMD EPYC, Intel Xeon).", "a search for a fragment's poses among spectators with the learned potential PET-MAD (182 atoms): 1,096 s on 16 vCPUs (AMD EPYC).", "rev-vdW-DF2 search for a saddle and its ends in our DFT code, with the learned potential PET-MAD choosing the steps (182 atoms): 10,238 s on 16 vCPUs (AMD EPYC).", "r²SCAN+rVV10 single point on a slab in our DFT code, with a search for lower electronic states, 2 runs (164 to 182 atoms): 247 to 751 s each on 16 vCPUs (AMD EPYC, Intel Xeon).", "optB88-vdW single point on a slab in our DFT code, with a search for lower electronic states, 2 runs (164 to 182 atoms): 182 to 2,087 s each on 16 vCPUs (Intel Xeon).", "RPBE single point on a slab in our DFT code, with a search for lower electronic states, 2 runs (164 to 182 atoms): 53 to 927 s each on 16 vCPUs (AMD EPYC).", "rev-vdW-DF2 force constants of an adsorbate by finite differences in our DFT code, 3 runs (182 atoms): 2,081 to 3,321 s each on 16 vCPUs (AMD EPYC, Intel Xeon)."]}